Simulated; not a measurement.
{"formula": "KZnPuTe3", "space_group": "Cmcm", "property": "band gap", "method": {"name": "HSE06, without phonons or spin–orbit coupling", "program": "dft", "known_error": "We have no test on such magnets, and in our tests on four magnetic dioxides of actinides HSE06 missed the measured gap by 0.3 eV on average."}, "notes": ["The least direct gap is taken within one spin.", "HSE06's band edges were sought on its k-mesh, at points where the ground state's bands lie at or near their edges, and where its own levels pointed to a narrower gap. So a place that symmetry doesn't fix is usually taken from those bands, and is only rough.", "Spin–orbit coupling, which is left out, splits a partly filled f shell, and may change this gap markedly.", "Coordinates of k are in the reciprocal axes of the conventional cell.", "The remaining notes are on the crystal's structure and ground state.", "A partly filled 5f shell has several states in r²SCAN, and a calculation can end in one that is up to 0.1 eV per atom above the lowest, with another gap and another ranking of the magnetic orders.", "r²SCAN+rVV10 can choose the wrong magnetic order, or give one to a crystal that really has none."], "caution": "The crystal's structure or ground state is in some doubt; see the notes after the results.", "values": {"band_gap_eV": 1.59, "gap_type": "indirect", "valence_top_at": "Γ", "conduction_bottom_at": "near k = (0.5, 0, 0)", "least_direct_gap_eV": 1.78, "least_direct_gap_at": "Γ", "band_gap_with_spin_orbit_eV": null}, "structure": {"cell": {"a": 4.415, "b": 15.339, "c": 11.829}, "sites": [["K", "4c", 0, 0.2504, 0.25], ["Zn", "4c", 0, 0.5381, 0.25], ["Pu", "4a", 0, 0, 0], ["Te", "4c", 0, 0.9302, 0.25], ["Te", "8f", 0, 0.3649, 0.5663]], "relaxed_in": "r²SCAN+rVV10", "starting_structure": "a calculated one from the Alexandria database"}, "ground_state": {"method": "r²SCAN+rVV10", "program": "dft", "energy_above_hull_meV_per_atom": 9, "band_gap_eV": 0.42, "band_gap_with_spin_orbit_eV": 0.38, "magnetic_order": "ferromagnetic", "kind_of_order_is_decided_in_this_method": false}, "notes_on_the_results": {"notes": ["Both edges belong to the majority spin.", "HSE06 with spin–orbit coupling isn't set up here for magnets. The change that the coupling makes in r²SCAN+rVV10 would leave a gap of 1.55 eV, but what it does to this partly filled shell there needn't hold in HSE06.", "The remaining notes are on the crystal's structure and ground state.", "The ground state's moments on plutonium are the spins alone, without the orbital moments that spin–orbit coupling brings. The real moments on plutonium, and their order, may be quite different, or they may vanish.", "The magnetic order is undecided, since the lowest states are too close to rank with confidence.", "The gap depends on the order: in r²SCAN+rVV10 and on the same k-points, another state, with opposed spins and no net moment, has a gap that is 0.08 eV wider."]}, "run_times": {"this_property": ["HSE06 single point with band energies, 2 runs (12 atoms, 24 k-points, bands at 7 k-points, spin-polarised): 15 to 18 min each on 16 vCPUs (Intel Xeon).", "PBEsol+U single point, 2 runs (12 atoms, 10 k-points, spin-polarised): 35 to 93 s each on 4 vCPUs (Intel Xeon).", "PBEsol+U search for the lowest filling of the orbitals (12 atoms, 10 k-points, spin-polarised, light settings): 3.5 min on 4 vCPUs (Intel Xeon).", "Together these used 9.0 vCPU-hours."]}}